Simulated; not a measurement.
{"formula": "TiTa3Ru4", "space_group": "Pmmm", "property": "magnetic ground state among collinear orders", "method": {"name": "r²SCAN", "program": "dft", "known_error": "On metals with no moment on V to Ni or in an f shell in our tests, it told rightly whether a magnet has a net moment or is an antiferromagnet in 4 of 7, gave moments to 7 of 18 that have no magnetic order, and made weak magnets' moments several times too large. Its competing phases and elements may have used any of our builds. Put on one zero, their energies agreed within 0.13 meV per atom in nine of ten, but about one magnetic run in fifty ended in another state."}, "notes": ["The moments are spins alone, and a site's is that within a sphere whose radius is about 0.4 of its atom's shortest bond.", "A label such as Ta1 counts that element's sites, in the structure's order.", "The values with spin–orbit coupling rest on a further run, with no atom moved and the spins started along c. All the others leave it out.", "The polarisation is averaged over about 0.1 eV.", "The magnetic orders were compared without spin–orbit coupling, which is strong on Ru, and can change which is lowest."], "caution": "Some of these results are doubtful; see the notes after them.", "values": {"magnetic_order": "ferromagnetic", "kind_of_order_is_decided_in_this_method": true, "net_moment_μB_per_formula_unit": 1.2, "magnetisation_T": 0.11, "site_moments_μB": {"Ta1": 0.06, "Ta2": 0.03, "Ru1": 0.12, "Ru2": 0.47, "Ru3": 0.27}, "spin_polarisation_at_fermi_level_percent": 38, "with_spin_orbit": {"sizes_of_spin_moments_μB": {"Ru": {"from": 0.12, "to": 0.47}}, "net_spin_moment_μB_per_formula_unit": 1.18}, "without_it_on_the_same_k_points": {"sizes_of_spin_moments_μB": {"Ru": {"from": 0.12, "to": 0.47}}, "net_spin_moment_μB_per_formula_unit": 1.2}, "list_of_orders": [{"order": "parallel spins", "energy_meV_per_magnetic_atom": 0}, {"order": "spins opposed in none of the Ru2–Ru2 pairs at 3.09 Å and all at 4.46 Å (0.3 μB on only 1/3 of the Ru)", "energy_meV_per_magnetic_atom": 4.4}, {"order": "spins opposed in none of the Ru2–Ru2 pairs at 3.09 Å, all of the Ru3–Ru3 pairs at 4.30 Å and none of the Ru2–Ru2 pairs at 4.46 Å", "energy_meV_per_magnetic_atom": 6.2}, {"order": "spins opposed in all of the Ru2–Ru2 pairs at 3.09 Å, none of the Ru3–Ru3 pairs at 4.30 Å and none of the Ru2–Ru2 pairs at 4.46 Å (0.2 μB on Ru)", "energy_meV_per_magnetic_atom": 8.2}]}, "structure": {"cell": {"a": 3.091, "b": 4.458, "c": 8.952}, "sites": [["Ti", "1a", 0, 0, 0], ["Ta", "1c", 0, 0, 0.5], ["Ta", "2r", 0, 0.5, 0.25], ["Ru", "1f", 0.5, 0.5, 0], ["Ru", "1h", 0.5, 0.5, 0.5], ["Ru", "2s", 0.5, 0, 0.2398]], "relaxed_in": "r²SCAN", "starting_structure": "a calculated one from the Alexandria database"}, "ground_state": {"method": "r²SCAN", "program": "dft", "energy_above_hull_meV_per_atom": 69}, "notes_on_the_results": {"notes": ["By their coarse meshes of k-points, the list's energies can be several meV off.", "DFT often gives a metal weak moments that the real one lacks, so this one's may not be real.", "This is the lowest state found from 17 collinear starts. The list's distances and energies, per magnetic atom, are from rougher runs with fewer k-points, on the structure relaxed from parallel spins. With the two compared states relaxed and with the full k-points, the best other state lies 5.0 meV per magnetic atom higher. The list leaves out further states, from +6.8 up. The atoms that count as magnetic here are 3/4 of the Ru."]}}